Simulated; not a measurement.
{"material": "amorphous Hf₆₁Sc₃₉ oxide", "family": "amorphous high-κ oxides", "design": {"base": "Hf", "second": "Sc", "second_percent": 39, "third": null, "third_percent": 0, "fourth": null, "fourth_percent": 0, "nitrogen": 0}, "nominal_atomic_percent": {"Hf": 21.75, "O": 64.35, "Sc": 13.9}, "method": "One cell of this glass, which learned potentials quenched from the melt and DFT then relaxed. One cell's values scatter about the glass's. Springs kept the hot anions from pairing. So fast a quench leaves more disorder than a real glass has, and the composition may really crystallise or unmix. VASP then calculated the cells in r²SCAN+rVV10 at one k-point, without spin. A cell counts as relaxed if no force is over 0.15 eV/Å. A learned potential proposes how the ions follow a strain or a field, and directions in which it slides are pinned. That can leave one cell's modulus a fifth too high. The moduli are Voigt's averages, an upper bound. Neighbours are counted within 1.32 times the cation's usual distance to its three nearest anions, and their means are over the cations. The mean bond length averages each kind of bond's median. The formation energy is from the elements' crystals and molecules, whose runs had their own cutoff and k-meshes, with no correction. The electrons' responses are plain r²SCAN's. The spectrum is of independent electrons on a finer mesh, with the empty bands raised by HSE06's shift. Tauc's line is fitted where α is 30,000 to 200,000 per cm, and no gap is given where it ends well below the cells' lowest transitions. The index is at 633 nm, from ε∞ in a finite field, with that spectrum's dispersion.", "check_against_measurements": {"summary": "Against measurements on dense films and bulk glasses of oxides and oxynitrides, this method's mean error, and its root-mean-square error in a change, were: density 1% low and 5% (45 cases); Young's modulus 18% low and 21% (29 cases); index 1% high and 3% (34 cases); dielectric constant κ 3% low and 37% (76 cases); Tauc gap 13% low and 23% (31 cases, and 1 with no value). Over amorphous materials of all sorts, they were 1% high and 2% for 50 bond lengths, and 1% high and 13% for 53 coordination numbers. No formation energy or thermal conductivity was compared.", "properties": {"density": {"bar": "met", "least_change_taken_as_resolved": "12%"}, "Young's modulus": {"bar": "missed, with an error in a change of 21% (23% among films), against a bar of 11% and 64% for predicting no change", "least_change_taken_as_resolved": "26%"}, "refractive index": {"bar": "missed, with an error in a change of 4.1% among films, against a bar of 3.5% and 19% for predicting no change", "least_change_taken_as_resolved": "7%"}, "dielectric constant κ": {"bar": "missed, with an error in a change of 37% (45% among films), against a bar of 15% and 90% for predicting no change", "least_change_taken_as_resolved": "57%"}, "Tauc gap": {"bar": "missed, with an error in a change of 23%, against a bar of 9% and 39% for predicting no change", "least_change_taken_as_resolved": "26%"}, "mean bond length": {"bar": "missed, with an error in a change of 2.7% among films, against a bar of 2% and 22% for predicting no change", "least_change_taken_as_resolved": "4%"}, "mean coordination number": {"bar": "missed, with an error in a change of 13% (15% among films), against a bar of 10% and 69% for predicting no change", "least_change_taken_as_resolved": "17%"}}}, "atoms_in_the_cell": {"Hf": 22, "O": 65, "Sc": 14}, "density_g_per_cm3": 7.431, "youngs_modulus_gpa": 149.646, "mean_coordination": 6.167, "mean_bond_length_angstrom": 2.098, "formation_energy_ev_per_atom": -3.745, "static_dielectric_constant": 20.436, "refractive_index": 2.081, "tauc_gap_ev": 5.442, "bulk_modulus_gpa": 127.352, "shear_modulus_gpa": 57.373, "electronic_dielectric_constant": 4.199, "hse06_gap_between_levels_at_gamma_ev": 5.252, "failures": [], "structure_from_the_learned_potential": {"cubic_cell_side_angstrom": 10.8, "positions_angstrom": {"Hf": [[0.868, 1.28, 10.684], [9.055, 1.257, 5.056], [2.032, 4.598, 9.051], [2.509, 8.812, 3.973], [7.077, 10.138, 10.49], [2.753, 6.355, 1.154], [6.629, 5.457, 9.125], [8.153, 4.319, 2.375], [10.23, 8.517, 5.932], [9.435, 1.764, 8.434], [5.0, 2.399, 9.271], [10.059, 4.076, 10.649], [1.251, 9.089, 0.721], [10.625, 6.869, 3.119], [6.238, 7.461, 1.423], [4.643, 5.499, 3.795], [1.725, 7.879, 8.462], [1.181, 3.87, 2.59], [6.251, 1.866, 3.291], [9.033, 9.869, 2.451], [9.694, 5.515, 7.578], [1.746, 2.996, 5.96]], "O": [[1.579, 2.077, 1.633], [3.46, 6.973, 5.041], [5.637, 0.738, 10.342], [10.009, 3.572, 1.95], [0.943, 7.617, 4.736], [5.971, 3.893, 7.82], [0.069, 10.646, 1.225], [5.192, 0.3, 2.664], [8.404, 6.349, 8.906], [7.577, 0.194, 4.023], [5.576, 1.921, 5.231], [8.283, 0.246, 9.074], [7.995, 1.744, 6.85], [0.723, 5.16, 4.133], [4.071, 9.613, 4.875], [5.469, 6.568, 7.808], [10.096, 8.149, 1.521], [8.859, 5.877, 3.534], [8.77, 7.283, 6.423], [7.981, 2.9, 4.183], [8.014, 0.134, 1.211], [5.249, 9.128, 0.477], [3.133, 4.425, 5.464], [2.56, 10.089, 2.33], [5.651, 6.559, 10.464], [9.172, 3.782, 8.748], [6.078, 9.826, 6.052], [6.88, 2.941, 1.697], [6.314, 9.222, 8.715], [0.758, 5.582, 1.399], [0.159, 5.637, 9.492], [1.341, 10.23, 4.741], [1.682, 7.751, 2.299], [5.363, 1.048, 7.784], [1.12, 3.269, 10.203], [5.835, 5.0, 5.374], [8.374, 4.747, 6.29], [2.611, 1.3, 6.493], [6.034, 7.522, 4.72], [9.737, 2.044, 10.469], [7.244, 8.688, 2.63], [4.962, 3.47, 3.216], [3.287, 5.058, 10.545], [3.417, 3.414, 8.172], [0.458, 0.947, 8.638], [0.819, 4.368, 7.134], [2.733, 6.118, 7.802], [10.037, 0.567, 3.49], [8.615, 5.358, 0.607], [6.337, 5.588, 2.445], [7.778, 8.214, 0.136], [3.548, 8.67, 7.882], [6.005, 3.867, 10.258], [9.503, 10.393, 6.286], [0.356, 6.904, 7.108], [0.967, 9.214, 7.229], [9.579, 8.488, 4.009], [2.708, 7.803, 10.429], [0.245, 8.413, 9.853], [10.631, 2.0, 6.25], [4.317, 7.12, 2.301], [2.317, 10.614, 10.576], [3.958, 2.307, 0.275], [1.405, 2.482, 4.098], [3.094, 4.799, 2.45]], "Sc": [[4.467, 0.56, 6.088], [4.799, 8.165, 9.414], [1.732, 6.016, 5.763], [9.443, 7.236, 10.525], [0.893, 0.255, 6.736], [6.083, 9.573, 3.997], [4.862, 8.12, 6.288], [4.141, 0.213, 0.894], [1.18, 0.685, 3.056], [4.413, 4.947, 6.994], [4.874, 3.806, 1.18], [7.623, 6.331, 5.114], [6.917, 3.339, 6.081], [7.032, 10.684, 7.506]]}}, "structure_relaxed_by_dft": {"cubic_cell_side_angstrom": 10.774, "positions_angstrom": {"Hf": [[0.855, 1.277, 10.671], [9.036, 1.274, 5.046], [2.016, 4.589, 9.025], [2.513, 8.761, 3.961], [7.053, 10.144, 10.48], [2.737, 6.331, 1.145], [6.639, 5.412, 9.09], [8.123, 4.313, 2.373], [10.217, 8.513, 5.922], [9.406, 1.789, 8.433], [4.96, 2.383, 9.222], [10.053, 4.093, 10.646], [1.235, 9.057, 0.73], [10.582, 6.86, 3.118], [6.225, 7.445, 1.422], [4.63, 5.465, 3.779], [1.717, 7.86, 8.451], [1.18, 3.85, 2.594], [6.266, 1.839, 3.242], [9.019, 9.866, 2.441], [9.667, 5.514, 7.551], [1.769, 2.985, 5.977]], "O": [[1.576, 2.058, 1.641], [3.445, 6.96, 5.028], [5.59, 0.732, 10.31], [9.986, 3.574, 1.963], [0.935, 7.594, 4.733], [5.932, 3.861, 7.794], [0.046, 10.617, 1.227], [5.179, 0.277, 2.648], [8.387, 6.367, 8.875], [7.57, 0.19, 4.031], [5.58, 1.886, 5.185], [8.266, 0.266, 9.077], [7.984, 1.751, 6.841], [0.714, 5.156, 4.112], [4.067, 9.594, 4.857], [5.478, 6.545, 7.783], [10.077, 8.129, 1.518], [8.836, 5.865, 3.538], [8.759, 7.259, 6.389], [7.961, 2.908, 4.158], [7.934, 0.18, 1.266], [5.231, 9.094, 0.481], [3.13, 4.422, 5.435], [2.552, 10.04, 2.322], [5.7, 6.536, 10.432], [9.133, 3.809, 8.748], [6.071, 9.774, 6.046], [6.861, 2.946, 1.66], [6.309, 9.209, 8.704], [0.752, 5.547, 1.351], [0.175, 5.639, 9.455], [1.332, 10.173, 4.746], [1.668, 7.706, 2.304], [5.391, 1.046, 7.748], [1.127, 3.267, 10.195], [5.81, 4.981, 5.365], [8.333, 4.725, 6.288], [2.622, 1.274, 6.482], [6.005, 7.491, 4.7], [9.712, 2.064, 10.466], [7.244, 8.652, 2.636], [4.958, 3.444, 3.195], [3.302, 5.046, 10.502], [3.365, 3.387, 8.108], [0.458, 0.983, 8.62], [0.805, 4.366, 7.116], [2.733, 6.103, 7.777], [10.031, 0.587, 3.489], [8.585, 5.362, 0.606], [6.326, 5.576, 2.448], [7.774, 8.236, 0.15], [3.541, 8.645, 7.866], [5.971, 3.834, 10.216], [9.467, 10.383, 6.287], [0.359, 6.899, 7.09], [0.944, 9.205, 7.248], [9.57, 8.498, 3.996], [2.688, 7.776, 10.408], [0.232, 8.406, 9.83], [10.628, 2.002, 6.21], [4.3, 7.104, 2.294], [2.29, 10.575, 10.546], [3.903, 2.293, 0.244], [1.459, 2.479, 4.1], [3.083, 4.772, 2.433]], "Sc": [[4.473, 0.547, 6.073], [4.808, 8.129, 9.388], [1.721, 5.999, 5.747], [9.413, 7.238, 10.492], [0.896, 0.26, 6.728], [6.075, 9.549, 3.985], [4.851, 8.102, 6.273], [4.108, 0.203, 0.892], [1.197, 0.683, 3.082], [4.397, 4.946, 6.977], [4.838, 3.781, 1.156], [7.588, 6.307, 5.105], [6.872, 3.308, 6.06], [7.061, 10.634, 7.473]]}}, "run_times": ["melt and quench on the learned potential PET-MAD-S 1.6 (with VASP's single points, to correct its pressure), 6 runs (101 atoms): 5,157 to 11,955 s each on 4 vCPUs (AMD EPYC, Intel Xeon).", "r²SCAN+rVV10 relaxation in VASP, 6 runs (101 atoms): 387 to 2,012 s each on 16 vCPUs (AMD EPYC, Intel Xeon).", "r²SCAN response to a field in VASP, 4 runs (101 atoms): 1,565 to 1,963 s each on 16 vCPUs (AMD EPYC, Intel Xeon).", "r²SCAN+rVV10 force constants in VASP, 4 runs (101 atoms): 665 to 1,001 s each on 16 vCPUs (AMD EPYC, Intel Xeon).", "r²SCAN+rVV10 elastic constants in VASP, 5 runs (101 atoms): 1,140 to 2,588 s each on 16 vCPUs (AMD EPYC, Intel Xeon).", "HSE06 levels in VASP, 4 runs (101 atoms): 176 to 278 s each on 16 vCPUs (AMD EPYC).", "r²SCAN optical spectrum in VASP, 4 runs (101 atoms): 518 to 976 s each on 16 vCPUs (AMD EPYC).", "r²SCAN+rVV10 elastic constants in VASP, with no result: 953 s on 16 vCPUs (AMD EPYC)."]}